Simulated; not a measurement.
{"property": "binding of a point defect to a dislocation", "host": "AlN", "host_structure": "wurtzite", "dislocation": "threading screw (c-type) dislocation", "burgers_vector": "[0001], 4.98 Å long", "line": "[0001]", "form": "a bonding from a further search", "defect": "Cr in place of Al", "series": ["Substitutes for Al, and its vacancy, at the threading screw (c-type) dislocation in AlN, by defect", "Cr in place of Al at the dislocations of AlN, by dislocation"], "definition": "The defect's energy in the perfect crystal less that at its best place found at the core, each over the same cell without it, so that a positive value means attraction. The defect is defined by the atoms added and removed, and may take any shape. The main value has the Fermi level at the middle of each method's own gap, and on each side the charge that HSE06 makes stable there, among those found. The cores' own bands keep their filling.", "cell": "A periodic cell of 672 atoms, 10.0 Å long along the line, has two straight dislocations of opposite sign. Each lies 19 Å from the nearest other, and the cell was strained to cancel its mean stress, except along the line. One dislocation takes the defect.", "method": "Plane-wave PAW DFT in our DFT code, at 0 K, with no vibrations or spin–orbit coupling. Every run has a cutoff of 330 eV (the middle of its fade, and below the program's default for many elements) and Gaussian smearing of 0.01 eV. r²SCAN relaxed the structures, at its own lattice. The values in HSE06 and a dielectric-dependent r²SCAN hybrid (23.6% exact exchange, which is 1/ε∞ in r²SCAN) are single points on those. Each supercell's energy follows our DFT code's search for lower electronic states, magnetic ones included. The reference is a perfect supercell of 672 atoms with the same length along the line. Forces are under 0.02 eV/Å, at the k-point (¼, ¼, ¼). Charged cells have Kumagai and Oba's correction, with r²SCAN's static permittivity (a mean of 8.2), and the two cells are aligned by the potential at the atoms farthest from the cores. A charge counts only where our own test finds its carriers bound to the defect, and not spread through the cell or along a core. A carrier that only a hybrid's own relaxation would trap is missed.", "search": "At the core the learned potential PET-OMat made 62 relaxations, from unlike sites and from random leaps. At each charge of the main search another learned potential relaxed 42 starts. DFT relaxed 20 structures: the lowest of those and some sites picked for their strain or bonding, and at other charges its own lowest. The perfect crystal was searched likewise, with 5 in DFT. At the charge +1 at the core, HSE06 was also run on a structure of higher spin (3 N at 1.68–1.87 Å, 1.0 Å from the core's middle), which in r²SCAN has 2 μB and lies 0.14 eV above the best. Each hybrid that ran at that charge takes the lower of the two, which in HSE06 is that structure.", "known_errors": "This kind of calculation missed its small check against measurements. In Si, r²SCAN binds neutral O 44% and neutral B 90% more strongly than measured, and neutral Au 53% more weakly, though measurements average over sites. A weaker check of sites, mostly against images of nitride alloys, passed with 9 of 10: in eight cases in GaN, AlN and diamond (four from one experiment) r²SCAN puts the solute on the observed side of the core, as its size alone would, and in GaN it picks the dislocation that gathers more Al, but not the one that gathers more Mg. Binding energies in other hosts, and the charge levels, are unchecked. In 15 repeats, a cell with 1.8 times the atoms changed r²SCAN's binding by 0.025 eV (3%) on average, and by up to 0.08 eV (20%) for a charged dopant in GaAs. In 5, a longer line changed it by 0.016 eV (1%) on average. In 29 random cases, two searches from different seeds, one twice as wide and neither with exchanges of atoms, gave main values within 0.05 eV in 25. For a vacancy and an interstitial in SiC they differed by 0.6 and 0.7 eV (19 and 66%). In 6 cases the energy at some charge differed by over 0.1 eV, so the other charges and the levels are less sure. On 67 bindings in 14 semiconductors, r²SCAN in VASP differed by 0.024 eV (2%) on average, and at most by 0.18 eV (43%), for Cu in InP. That leaves out five in which VASP ended in another spin state, and those in which it gave no value. In 58 tests of r²SCAN, PBEsol and RPBE on small cells, these settings gave forces within 0.5% of those at 600 eV with the default cores.", "charge": {"at_the_core": -1, "in_the_perfect_crystal": 0}, "binding_energy_eV": {"r²SCAN": 2.18, "HSE06": 2.08, "dielectric-dependent r²SCAN hybrid": 2.22}, "agreement": "All find attraction. They span 0.14 eV, or 6% of their mean size.", "by_charge": {"+2": {"r²SCAN at the core": "3 N at 1.64–1.84 Å, 1.0 μB, but not stable while the clean core is neutral, so the core itself may hold these carriers", "r²SCAN in the perfect crystal": "4 N at 1.80–1.83 Å, 1.0 μB"}, "+1": {"r²SCAN at the core": "3 N at 1.65–1.73 Å, 0.0 μB", "r²SCAN in the perfect crystal": "4 N at 1.87–1.90 Å, 2.0 μB", "binding_eV": {"r²SCAN": 1.44, "HSE06": 1.19}}, "0": {"r²SCAN at the core": "5 N at 2.05–2.50 Å, 3.0 μB", "r²SCAN in the perfect crystal": "4 N at 1.96–1.98 Å, 3.0 μB", "binding_eV": {"r²SCAN": 2.04, "HSE06": 2.01}}, "−1": {"r²SCAN at the core": "5 N at 2.08–2.51 Å, 4.0 μB", "r²SCAN in the perfect crystal": "4 N at 2.02–2.07 Å, 4.0 μB", "binding_eV": {"r²SCAN": 3.0, "HSE06": 2.86}}, "−2": {"r²SCAN at the core": "3 N at 2.05–2.36 Å, 3.0 μB", "r²SCAN in the perfect crystal": "4 N at 2.10–2.15 Å, 5.0 μB", "binding_eV": {"r²SCAN": 4.28, "HSE06": 4.14}}}, "charge_levels": {"about": "Transitions between the charges that count, in eV above the perfect crystal's valence edge, so with no shallow, hydrogen-like ones. HSE06 has only the charges that r²SCAN makes stable, or nearly so, in or near its gap, at the core or in the crystal. The core's are given only within the window in which the clean core stays neutral, as judged by the clean array's bands and by opening or forming a bond to trap two carriers, with like trials of one. Here it's narrowed by a deeper trap, which separate runs found by relaxing a guest's charged form without the guest.", "r²SCAN": {"crystal's_gap": 4.91, "in_the_perfect_crystal": {"+2/+1": 0.0, "+1/0": 2.23, "0/−1": 3.27, "−1/−2": 4.48}, "window": [1.14, 3.24], "at_the_core": {"+1/0": 1.62, "0/−1": 2.31, "−1/−2": 3.21}, "binding_eV_with_the_Fermi_level_at_the_window's_ends": [1.44, 3.01]}, "HSE06": {"crystal's_gap": 5.59, "in_the_perfect_crystal": {"+2/+1": 0.12, "+1/0": 2.47, "0/−1": 3.58, "−1/−2": 5.11}, "window": [1.78, 3.77], "at_the_core": {"0/−1": 2.72}, "binding_eV_with_the_Fermi_level_at_the_window's_ends": [1.31, 2.86]}}, "by_place": {"about": "r²SCAN's binding at each unlike place that it relaxed, with the charge 0 there and in the perfect crystal.", "columns": ["x from the core's middle (Å)", "y", "the clean site's volume (% over the crystal's)", "nearest atoms", "binding (eV)"], "rows": [[1.0, -1.6, 18.8, "5 N at 2.05–2.50 Å", 2.04], [-0.1, -1.4, 3.8, "4 N at 1.92–1.98 Å", 1.7], [1.6, 1.8, 1.6, "4 N at 1.90–2.15 Å", 1.66], [0.1, -0.9, 11.7, "3 N at 1.81–1.91 Å", 1.65], [0.7, -0.9, 11.7, "3 N at 1.71–1.76 Å, with 1 μB, for 3 in the crystal", 1.62], [-1.9, 2.1, -10.1, "4 N at 1.87–1.93 Å", 0.99], [9.3, 9.9, 0.1, "4 N at 1.96–1.98 Å", 0.03, "between the dislocations"]]}, "structures_in_r²SCAN": {"about": "Of the main states. Atoms are given in Å from the guest, with z along the line, and at the core y normal to {1-100}. The crystal's nearest neighbours are 1.89 Å apart. A Löwdin charge depends on its basis, and suits only a comparison of the two places.", "clean_core": {"period_ang": 9.96, "in_9.96_ang_of_line": {"rings_of_3_4_5_or_7_atoms": {"4": 4}, "atoms_without_their_four_usual_neighbours": {"Al bonded to 3 N": 4, "N bonded to 3 Al": 4}}, "shortest_and_longest_bonds_ang": {"Al–N": [1.75, 2.12]}, "least_and_greatest_bond_angle_deg": [82, 162]}, "at_the_core": {"ang_from_the_core's_middle": 1.7, "clean_site's_Voronoi_volume_percent_over_the_crystal's": 18.8, "clean_site's_neighbours": {"N": 3}, "electron's_potential_energy_at_the_clean_site_over_the_far_atoms'_eV": -1.42, "nearest_atoms": "5 N at 2.08–2.51 Å", "ang_off_its_site": 0.55, "host_atoms_that_moved_over_0.3_bonds": 0, "Lowdin_charge_e": 1.21, "moment_added_to_the_cell_muB": 4.0, "guest's_Hirshfeld_moment_muB": 3.48, "charge_correction_eV": 0.06, "atoms": ["Cr 0.00 0.00 0.00", "N 0.70 -0.27 1.94", "N 2.03 0.61 -0.24", "N -2.32 -0.42 0.39", "N -1.18 0.52 -2.10", "N 0.62 -2.20 -1.05", "Al 1.96 0.43 -2.15", "Al -0.42 0.82 2.82", "Al -2.59 -0.41 -1.49", "Al 0.63 -2.15 2.03", "N -1.09 2.84 -0.72", "Al -0.88 2.84 1.18", "Al -0.96 -3.06 -0.78", "Al 2.22 2.32 0.80", "N -0.88 -3.07 1.13"]}, "in_the_perfect_crystal": {"nearest_atoms": "4 N at 1.96–1.98 Å", "ang_off_its_site": 0.08, "host_atoms_that_moved_over_0.3_bonds": 0, "Lowdin_charge_e": 1.32, "moment_added_to_the_cell_muB": 3.0, "guest's_Hirshfeld_moment_muB": 2.6, "relaxation_volume_from_the_cell's_pressure_ang3": 2.9, "atoms": ["Cr 0.00 0.00 0.00", "N 1.64 -0.93 -0.53", "N 0.06 1.89 -0.53", "N -1.62 -0.99 -0.53", "N 0.02 -0.01 1.98", "N 0.02 -0.01 -2.97", "Al -1.55 -0.93 -2.42", "Al 0.04 1.81 -2.42", "Al 1.59 -0.91 -2.43", "Al -1.53 2.70 0.08", "Al -3.11 -0.02 0.08", "Al -1.53 -0.92 2.56", "Al 0.03 1.79 2.56", "Al 1.58 -0.90 2.55", "Al 1.58 -2.71 0.08", "Al 3.14 0.00 0.08", "Al -1.54 -2.74 0.08", "Al 1.61 2.71 0.08"]}}, "run_times": ["r²SCAN relaxation of the host alone in the dipole's cell, with a search for lower electronic states, in our DFT code (672 atoms): 553 s on 16 vCPUs (AMD EPYC).", "a search of a defect's sites and shapes, with the learned potential PET-OMat, 2 runs (672 atoms): 159 to 375 s each on 16 vCPUs (AMD EPYC).", "r²SCAN relaxation of the defect in the dipole's cell, with a search for lower electronic states, in our DFT code, 20 runs (672 atoms): 37 to 73 s each on one H100.", "relaxations with a learned potential, and not DFT, 10 runs (672 atoms): 6 to 31 s each on one shared H100.", "r²SCAN relaxation of the host after the guest has left, in the dipole's cell, with a search for lower electronic states, in our DFT code, 6 runs (672 atoms): 24 to 28 s each on one H100.", "HSE06 single point of the defect in the dipole's cell, with a search for lower electronic states, in our DFT code, 6 runs (672 atoms): 66 to 101 s each on one H100.", "HSE06 single point of the host alone in the dipole's cell, with a search for lower electronic states, in our DFT code (672 atoms): 37 s on one H200.", "r²SCAN relaxation of carriers that the clean core traps, in the dipole's cell, with a search for lower electronic states, in our DFT code, 11 runs (672 atoms): 645 to 8,561 s each on 16 vCPUs (AMD EPYC, Intel Xeon).", "r²SCAN relaxation of the host after the guest has left, in the dipole's cell, with a search for lower electronic states, in our DFT code, 3 runs (672 atoms): 529 to 1,340 s each on 16 vCPUs (AMD EPYC, Intel Xeon).", "HSE06 single point of carriers that the clean core traps, in the dipole's cell, with a search for lower electronic states, in our DFT code, 4 runs (672 atoms): 1,423 to 1,816 s each on 32 vCPUs (AMD EPYC 9755, Intel Xeon).", "dielectric-dependent r²SCAN hybrid single point of the defect in the dipole's cell, with a search for lower electronic states, in our DFT code (672 atoms): 145 s on one H100.", "dielectric-dependent r²SCAN hybrid single point of the host alone in the dipole's cell, with a search for lower electronic states, in our DFT code (672 atoms): 53 s on one H200.", "r²SCAN relaxation of the host alone in the perfect supercell, with a search for lower electronic states, in our DFT code (672 atoms): 371 s on 16 vCPUs (AMD EPYC).", "r²SCAN relaxation of the defect in the perfect supercell, with a search for lower electronic states, in our DFT code, 5 runs (672 atoms): 35 to 70 s each on one H100.", "HSE06 single point of the defect in the perfect supercell, with a search for lower electronic states, in our DFT code, 5 runs (672 atoms): 46 to 172 s each on one H100.", "HSE06 single point of the host alone in the perfect supercell, with a search for lower electronic states, in our DFT code (672 atoms): 45 s on one H200.", "dielectric-dependent r²SCAN hybrid single point of the defect in the perfect supercell, with a search for lower electronic states, in our DFT code (672 atoms): 188 s on one H100.", "dielectric-dependent r²SCAN hybrid single point of the host alone in the perfect supercell, with a search for lower electronic states, in our DFT code (672 atoms): 54 s on one H200."]}